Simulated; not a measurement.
{"formula": "YIr2O6", "space_group": "P-31m", "property": "magnetocrystalline anisotropy and orbital moments", "method": {"name": "r²SCAN with spin–orbit coupling, in the projected form, by second variation", "program": "dft", "known_error": "Our tests hardly cover such a crystal, and so don't give its error. r²SCAN has no unique form for spins that can tilt. On 60 random magnets with small cells, in the DFT code but with older PAW data and coarser k-meshes, the spin–orbit part in its multicollinear form, which we trust less, differed from the projected form's by a median of 21%, and had the other sign for 6. In the projected form, second variation came within 10% of self-consistent runs for 56 of the 58 of those that had both."}, "notes": ["With so heavy an element, second variation can be a third off a self-consistent result.", "With 4d and 5d ions we have set three insulators against measurements, whose sizes are uncertain by a factor of two or three. For SrRu₂O₆ and NaOsO₃ r²SCAN gave the measured easy axis, but a smaller size, by up to about five times, or fifteen with canting left out. For (NH₄)₂ReF₆, with rubidium standing in for its ammonium, it gave about twice the size that a powder's susceptibility suggests, and the other sign.", "The anisotropy is for 0 K, and includes the dipolar energy. We haven't tested the orbital moments against measurements.", "The remaining notes are on the crystal's structure and ground state.", "The magnetic orders were compared without spin–orbit coupling, which is strong on Ir, and can change which is lowest.", "r²SCAN can choose the wrong magnetic order, or give one to a crystal that really has none."], "caution": "The crystal's structure or ground state is in some doubt; see the notes after the results.", "structure": {"cell": {"a": 5.205, "c": 4.779}, "sites": [["Y", "1a", 0, 0, 0], ["Ir", "2d", "1/3", "2/3", 0.5], ["O", "6k", 0.3583, 0, 0.2785]], "relaxed_in": "r²SCAN", "starting_structure": "a calculated one from the Alexandria database"}, "values": {"anisotropy_constant_MJ_per_m3": -8.04, "anisotropy_energy_meV_per_magnetic_atom": -2.8, "easy_plane_at_right_angles_to": "c", "direction_is_clear_of_the_known_error": null, "orbital_moments_μB": {"spins along c": {"Ir": 0.164, "O": 0.025}, "spins along [1 −1 0]": {"Ir": 0.221, "O": 0.03}}}, "ground_state": {"method": "r²SCAN", "program": "dft", "energy_above_hull_meV_per_atom": 70, "magnetic_order": "antiferromagnetic"}, "notes_on_the_results": {"notes": ["In the calculated order, spins are parallel out to 3.01 Å, and opposed in all of the Ir–Ir pairs at 4.78 Å and in none at 5.21 Å. The real crystal's pattern can be another.", "These values may be far off, even in sign, since it is an insulator whose Ir has a d orbital of the minority spin that is 72% full.", "Spin–orbit coupling is added to the collinear state by second variation. In r²SCAN the spin moments within atomic spheres are Ir ±0.64, O ±0.16 μB. Without spin–orbit coupling, and on a rough k-mesh, the gap is about 0.4 eV.", "The spins come out lying in the plane at right angles to c. Along c they cost 2.81 meV per magnetic atom more, so K = −8.04 MJ/m³, to within about 0.03 from the k-points and their smearing.", "In meV per magnetic atom, the energy along [1 −1 0] less that along c is made of −2.80 from spin–orbit coupling in second variation and −0.02 from the dipolar fields between the atoms (without a sample's shape). Half the change in each element's spin–orbit energy is Y +0.05, Ir −3.08, O +0.02. That splits what two elements cause together equally between them, and would add up to the first part if second order were exact.", "Orbital moments are means over a site's atoms, projected on orthogonalised (Löwdin) atomic orbitals, in second variation, and positive where parallel to the atom's spin.", "The dipolar part is summed over the spin density of the run without spin–orbit coupling. It leaves out each atom's field on itself, taking an atom to be all the points that lie nearest to it.", "In its projected form, r²SCAN sees the spin density only along the direction that is being tested, so a tilt of the spins away from that direction has no exchange field.", "The finest k-mesh has 2,025 points, with a smearing of 0.05 eV. The directions are compared by their free energies at that smearing. The PAW data and the cutoff, of 627 eV, are the defaults of the DFT code.", "The remaining notes are on the crystal's structure and ground state.", "Without a U, the gap in r²SCAN of a compound with moments on an open d shell can be several times too narrow."]}, "run_times": {"this_property": ["r²SCAN single point (18 atoms, 75 k-points, spin-polarised): 24 s on 4 vCPUs (Intel Xeon).", "NumPy and SciPy, dipolar sum over the spin density: 18 s on 4 vCPUs (Intel Xeon).", "r²SCAN single point with force-theorem magnetic anisotropy, continued from the converged state, 2 runs (18 atoms, 75 k-points, spin-polarised): 3.3 min (600-point k-mesh for the non-self-consistent bands) and 6.0 min (2,025-point k-mesh for the non-self-consistent bands) on 4 vCPUs (Intel Xeon).", "Together these used 40 vCPU-minutes."]}}